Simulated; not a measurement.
{"formula": "Mg6Pd3Ga", "space_group": "Cmc2_1", "property": "plasma frequency and Fermi velocity", "method": {"name": "r²SCAN", "program": "The DFT code and BoltzTraP2 26.3.1", "known_error": "In our tests on 28 metals, its plasma frequencies missed the measured ones by 13% in the median and were mostly too high, most of all in the magnets Fe and FeSn, at 1.7 and 2.6 times the measured."}, "notes": ["BoltzTraP2 interpolated the bands from 4901 irreducible k-points. The sums over the Fermi surface are at 300 K, without spin–orbit coupling. The plasma frequency is Drude's, unscreened. All electrons are taken to have one mean free path λ, which isn't calculated. Correlations that make electrons heavier are left out."], "structure": {"cell": {"a": 10.639, "b": 10.337, "c": 6.518}, "sites": [["Mg", "4a", 0, 0.1479, 0], ["Mg", "4a", 0, 0.1568, 0.4952], ["Mg", "8b", 0.1632, 0.4925, 0.4978], ["Mg", "8b", 0.2441, 0.254, 0.2432], ["Pd", "4a", 0, 0.3687, 0.2309], ["Pd", "8b", 0.1417, 0.0015, 0.2481], ["Ga", "4a", 0, 0.3649, 0.7644]], "relaxed_in": "r²SCAN", "starting_structure": "a calculated one from the Alexandria database"}, "values": {"plasma_frequency_eV": 4.68, "rms_fermi_velocity_1e5_m_per_s": 7.16, "resistivity_times_mean_free_path_1e-16_ohm_m2": 17.1, "lowest_plasma_frequency_eV": 4.22, "highest_plasma_frequency_eV": 5.07, "resistivity_times_mean_free_path_along_best_axis_1e-16_ohm_m2": 14.1, "resistivity_times_mean_free_path_along_worst_axis_1e-16_ohm_m2": 20.4}, "ground_state": {"method": "r²SCAN", "program": "dft", "energy_above_hull_meV_per_atom": 62, "magnetic_order": "none"}, "notes_on_the_results": {"notes": ["The plasma frequency is 5.07 eV along c, 4.71 along a and 4.22 along b, with a root mean square of 4.68. On their own k-mesh, these sums have 0.29 states per eV and atom at the Fermi level.", "The resistivity times λ is 14.1 × 10⁻¹⁶ Ω m² along c, 18.0 along a and 20.4 along b, with a harmonic mean of 17.1."]}, "run_times": {"this_property": ["r²SCAN single point with band energies, 18 runs (20 atoms, 120 k-points): from 13 s (bands at 45 k-points) to 5.4 min (bands at 603 k-points) on 16 vCPUs, summing to 36 min.", "BoltzTraP2, band interpolation and Boltzmann transport, 5 runs (20 atoms, 11 bands): from 6 s (45 irreducible k-points) to 25 s (1,810 irreducible k-points) on 4 vCPUs (Intel Xeon), summing to 53 s.", "BoltzTraP2, band interpolation and Boltzmann transport (20 atoms, 11 bands, 4,901 irreducible k-points): 3.4 min on 32 vCPUs (Intel Xeon).", "Together these used 12 vCPU-hours."]}}